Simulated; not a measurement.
{"formula": "CsMgUBr6", "space_group": "P-31c", "property": "orbital make-up of the electronic states", "method": {"name": "r²SCAN+U (U = 1 eV on uranium), with Löwdin's projections of the states", "program": "dft", "known_error": "We haven't tested it with a U on an f shell, and without a U another choice of orbitals often changes a share by 10 to 60% of itself, and typically moves a centre by 0.1 eV, or by 0.3 for an early metal's d and 0.7 for a metal's p."}, "notes": ["The DFT code projects the states on free atoms' orbitals, made orthogonal by Löwdin's method, and our own script averages over energy, so counts and shares are approximate.", "A shell's centre is the mean energy of the middle 80% of its filled states, over all its element's atoms, and its marks are the means around their 10% and 90% points. Its count includes its share of the bonds, so a formally empty shell has one too.", "Energies are from the valence-band top, and states are counted down to −12 eV, or −17 for Cs 5p, U 6d and Br 4p. A shell may have gaps between its marks, so its centre is a mean and needn't be a level. Weight in a distant band can pull a mark far out, and the centre too.", "The U lowers the filled states of the shell that it acts on and raises the empty ones, so these figures depend on its size.", "In reality the 5f states of U are much changed by spin–orbit coupling and by correlation, which are left out, so their figures are only a rough guide.", "The shares of the highest filled and the lowest empty state are means over any states that are degenerate with them. Those within 0.3 eV can differ, since a flatter band nearby can outweigh that state.", "The rest of the states lies in shells that aren't named, such as most elements' outer s, or in no orbital, as between the atoms. Most metals' empty p shells aren't projected on, so their neighbours' counts and shares take in part of that weight.", "The empty d shell of Cs isn't projected on, so the other atoms' shares take in part of that weight.", "The d shell of U is wide enough to take in part of the neighbours' states, so its weight in the filled states can be too high.", "These states are calculated without spin–orbit coupling, which would split Br 4p and Cs 5p.", "The remaining notes are on the crystal's structure and ground state.", "The ground state's moments on uranium are the spins alone, without the orbital moments that spin–orbit coupling brings. The real moments on uranium, and their order, may be quite different, or they may vanish.", "In our tests on UO₂, CeO₂ and CeF₃, the gap in r²SCAN+U was about 1 to 3 eV too narrow (against the measured gaps in Chen and Kaltsoyannis, J. Phys. Chem. C 126, 11426, 2022; Lukens et al., Chemical Science, 2023; and Itoh et al., Journal of Luminescence, 2009).", "With spin–orbit coupling a gap in r²SCAN+U is usually too narrow, so it needn't be nearer the real one than the gap without.", "r²SCAN+U can choose the wrong magnetic order, or give one to a crystal that really has none."], "caution": "The crystal's structure or ground state is in some doubt; see the notes after the results.", "values": {"filled_shells": {"Cs 5p": {"electrons_per_atom": 6.0, "centre_eV": -8.78, "lower_mark_eV": -8.8, "upper_mark_eV": -8.7}, "U 6d": {"electrons_per_atom": 1.7, "centre_eV": null, "lower_mark_eV": null, "upper_mark_eV": -3.0}, "U 5f": {"electrons_per_atom": 3.2, "centre_eV": -0.05, "lower_mark_eV": -1.7, "upper_mark_eV": 0.0}, "Br 4p": {"electrons_per_atom": 5.5, "centre_eV": -3.33, "lower_mark_eV": -4.5, "upper_mark_eV": -2.6}}, "shares_within_0.3_eV_of_the_valence_band_top_percent": {"U 5f": 95, "Br 4p": 4, "the rest": 1}, "shares_within_0.3_eV_of_the_conduction_band_bottom_percent": {"U 5f": 71, "U 6d": 18, "Br 4p": 4, "the rest": 7}, "shares_of_the_highest_filled_state_percent": {"U 5f": 95, "Br 4p": 5}, "shares_of_the_lowest_empty_state_percent": {"U 5f": 44, "U 6d": 42, "Br 4p": 3, "the rest": 11}, "other_spins_edge_below_the_valence_band_top_eV": 2.47, "other_spins_edge_above_the_conduction_band_bottom_eV": 0.23, "top_and_bottom_have_opposite_spins": false}, "structure": {"cell": {"a": 7.302, "c": 16.185}, "sites": [["Cs", "2b", 0, 0, 0], ["Mg", "2c", "1/3", "2/3", 0.25], ["U", "2d", "2/3", "1/3", 0.25], ["Br", "12i", 0.0239, 0.3811, 0.1513]], "relaxed_in": "r²SCAN+U (U = 1 eV on uranium)", "starting_structure": "a calculated one from the Alexandria database"}, "ground_state": {"method": "r²SCAN+U", "program": "dft", "energy_above_hull_meV_per_atom": 40, "magnetic_order": "ferromagnetic", "kind_of_order_is_decided_in_this_method": false}, "notes_on_the_results": {"notes": ["Part of U 6d lies far down, among the s bands, which pull its lower mark down to −15.5 eV, and can pull its centre too, which comes out at −5.48 eV, so neither is given as a value.", "The highest energy at which Cs 5p holds most of the states is −8.72 eV, and the next band begins 3.50 eV above that.", "The remaining notes are on the crystal's structure and ground state.", "The magnetic order is undecided, since the lowest states are too close to rank with confidence. The spins lie 7.3 Å or more apart and hardly couple, so they would be paramagnetic at all but the lowest temperatures.", "The electrons with a U may settle in several states, and this is the lowest that a search found in this cell."]}, "run_times": {"this_property": ["r²SCAN+U single point with density of states (18 atoms, 48 k-points, 324-point k-mesh for the density of states, spin-polarised): 2.4 min on 16 vCPUs (Intel Xeon)."]}}